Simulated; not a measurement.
{"formula": "Mg2NiIrGe2", "space_group": "Ibam", "property": "optical response and colour of a metal", "method": {"name": "r²SCAN", "program": "dft", "known_error": "In our tests on 21 metals, its reflectance near 633 nm missed the measured one by 4 percentage points in the median, but by 19 to 28 in copper, TiN and AuAl₂, and in an earlier test by 38 in VN."}, "notes": ["The spectrum is that of independent particles, without local fields or spin–orbit coupling. The free electrons' damping isn't calculated, but taken as 0.1 eV. The transitions between bands are smeared by 0.1 eV, and their lifetimes, which would smooth peaks and dips, are left out.", "A reflectance is a flat surface's at normal incidence, and the colour is that of its mirror reflection in daylight. They and ε are means over polarisations. The film is free-standing and has that mean ε, and the sunlight is AM1.5G. The sphere is far smaller than the wavelength, and a value for a range is a mean over photon energy. The dip is the lowest clear local minimum from 390 to 750 nm, and its place is only rough.", "The lowest plasmon is taken as the first energy at which ε₁ rises through zero with an ε₂ under 2, or under 5 if that zero is sharp. The strongest peak of energy loss can lie far higher. Over 8 eV ε₁ often grazes zero, so the plasmon can be many eV wide, and another zero could have counted. Its energy hasn't been tested against measurement."], "values": {"unscreened_plasma_energy_of_free_electrons_eV": 3.58, "least_unscreened_plasma_energy_over_polarisations_eV": 3.1, "polarisation_of_plasmon_and_onset": "along c", "lowest_plasmon_eV": 17.71, "interband_onset_eV": null, "reflectance_percent": {"450 nm": 35, "550 nm": 47, "633 nm": 47, "650 nm": 48}, "permittivity_at_633_nm": {"ε1": 0.34, "ε2": 14}, "dip_in_reflectance": {"wavelength_nm": 430, "reflectance_percent": 33}, "interband_ε2": {"0.5 eV": 83, "0.75 eV": 37, "1 eV": 21, "1.25 eV": 14, "1.5 eV": 14, "2 eV": 13, "3 eV": 8.2, "5 eV": 8.5}, "colour_CIELAB": {"L*": 73, "a*": -4, "b*": 12, "C*": 12}, "sunlight_absorbed_by_an_opaque_piece_percent": 46, "daylight_through_a_10_nm_film_percent": 34, "width_of_hyperbolic_range_eV": 0.0, "absorption_of_a_small_sphere_in_water_um2_per_um3": {"400 to 700 nm": 20, "700 to 1350 nm": 8.4}, "mean_interband_ε2_from_800_to_2500_nm": 28}, "structure": {"cell": {"a": 5.546, "b": 12.32, "c": 5.749}, "sites": [["Mg", "8j", 0.2463, 0.3416, 0], ["Ni", "4a", 0, 0, 0.25], ["Ir", "4b", 0.5, 0, 0.25], ["Ge", "8j", 0.237, 0.1181, 0]], "relaxed_in": "r²SCAN", "starting_structure": "a calculated one from the Alexandria database"}, "ground_state": {"method": "r²SCAN", "program": "dft", "energy_above_hull_meV_per_atom": 48, "magnetic_order": "none"}, "notes_on_the_results": {"notes": ["The free electrons' plasma energy is 3.58 eV (3.1 along a, 3.8 along b and 3.8 along c). The plasmon is given for light polarised along c, where the crystal conducts best. That polarisation's ε₁ first rises through zero at 1.68 eV, but with an ε₂ of 15 that is too damped to count as a plasmon. The lowest zero that is sharp, or has little loss, is the plasmon at 17.71 eV.", "Up to 8 eV, the mean ε₂ of the transitions between bands has a local peak of 13 at 3.9 eV. For light polarised along c, the ε₂ of the transitions between bands is already over 1 at 0.3 eV, the lowest energy that is looked at, so no onset is given. A clear window, in which it stays under 1 just above the plasmon, is looked for only where the plasmon lies under 5 eV.", "At 633 nm, by axis, ε is 1.8 + 16i along a, −0.88 + 11i along b and 0.07 + 14i along c. Depending on the polarisation, it reflects 49% along a, 45% along b and 48% along c, a contrast of 4 points.", "Between 0.5 and 5 eV, a small sphere of it in water absorbs with its most prominent peak at 2.62 eV, where its cross-section for each volume is 26 μm² per μm³ and ε is 0.89 + 5.7i for the polarisation that absorbs most. By 5 eV that cross-section has risen further, to 54. The sphere's plasmon needs ε₁ near −3.5 and a small ε₂.", "From 1.35 eV to 2.21 eV, ε₁ is negative for one polarisation and positive for another, and that is the widest of several such stretches. But to count as hyperbolic it has to be larger in size than ε₂ in both, and no such range is 0.05 eV wide. Within that stretch it comes nearest at 1.60 eV, where ε is 4.5 + 17i along a, −3.9 + 10i along b and −0.87 + 15i along c."]}, "run_times": {"this_property": ["r²SCAN single point with independent-particle optics (12 atoms, 320 k-points, 160-point k-mesh for the optics, 163 bands, k·p interpolation between the k-points): 2.5 min on 4 vCPUs (Intel Xeon)."]}}